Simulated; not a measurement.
{"series": "Al(N(CH3)2)* → Al* + N(CH3)2* on RhAl(110)", "what_changes": "the layer that covers the face", "about": "These values are gathered from the members' own records, and the series may have further members that aren't given here. A pair of members is compared in the methods that have both. The methods disagree on it if two put it in opposite orders, each by more than any stated margin, and it's otherwise too close to tell if one is within that margin. Signs are counted likewise. A percentage is null where the mean size is within the margin. Agreement between methods doesn't show that they're right.", "quantities": [{"quantity": "the top above the reactants, in eV", "methods_and_checks": ["Plane-wave PAW DFT. rev-vdW-DF2 made the structures and vibrations, from starts that learned potentials proposed, and r²SCAN+rVV10, optB88-vdW and RPBE are single points on those structures. optB88-vdW is close kin to rev-vdW-DF2, so their agreement shows little. RPBE has no dispersion, so it binds large fragments too weakly, to the slab and to each other. A star marks what is adsorbed. Energies are electronic, with no zero-point energy unless they say so. PET-MAD ran with D3 dispersion. A covered cell keeps its whole layer, and no barrier to getting through that is counted. Against 15 barriers of small molecules on Ru, Rh, Ir and NiAl, derived from measurements (three are those of functionals that match molecular beams, one of them RPBE), the mean absolute error was 0.41 eV (46% of the mean size) in rev-vdW-DF2, 0.50 (55%) in r²SCAN+rVV10, 0.35 (39%) in optB88-vdW and 0.16 (18%) in RPBE. On average rev-vdW-DF2 put the 7 from the gas 0.56 eV (77%) too low, the 5 splittings on the surface 0.29 eV (31%) too low and the 3 recombinations 0.28 eV (22%) too high. In rev-vdW-DF2, 29 differences between them of over 0.2 eV (0.87 on average) were 58% off, and 86% had the right sign. So rev-vdW-DF2 missed our pass mark (0.2 eV and 25%, with differences under 50% off and 85% right in sign). RPBE met it. Trends between faces are barely tested. No measured case had a halogen, a precursor or a large ligand, or was on Mo or a silicide. That check is of clean faces. Among spectators only two values were checked, water's binding among O on Ru and CO's barrier to burning among O on Rh (with 0.44 of a layer, against the measured 0.5), and the mean absolute error was 0.18 eV (20% of the mean size) in rev-vdW-DF2, 0.33 (37%) in r²SCAN+rVV10, 0.18 (21%) in optB88-vdW and 0.27 (30%) in RPBE. These are too few for a pass."], "members": [{"member": "none", "rev-vdW-DF2": 1.16, "r²SCAN+rVV10": 1.26, "optB88-vdW": 1.18, "RPBE": 1.75}, {"member": "Cl*, 4 in the cell, or 4.0 a nm²", "note": "Its own record lists doubts. ", "rev-vdW-DF2": 1.62, "r²SCAN+rVV10": 1.93, "optB88-vdW": 1.61, "RPBE": 2.17}, {"member": "P*, 6 in the cell, or 5.9 a nm²", "note": "Its own record lists doubts.", "rev-vdW-DF2": 1.36, "r²SCAN+rVV10": 1.38, "optB88-vdW": 1.48, "RPBE": 1.18}, {"member": "Al*, 16 in the cell, or 15.8 a nm²", "note": "Its own record lists doubts.", "rev-vdW-DF2": 0.49, "r²SCAN+rVV10": 0.65, "optB88-vdW": 0.45, "RPBE": 0.4}], "agreement": {"margin": 0.05, "all methods but RPBE": {"on_each_member's_sign": {"agree": 4, "disagree": 0}, "on_each_pair's_order": {"agree": 6, "disagree": 0}}, "all methods": {"on_each_member's_sign": {"agree": 4, "disagree": 0}, "on_each_pair's_order": {"agree": 5, "disagree": 1}}, "r²SCAN+rVV10 against rev-vdW-DF2": {"on_each_member's_sign": {"agree": 4, "disagree": 0}, "on_each_pair's_order": {"agree": 6, "disagree": 0}, "mean_difference": 0.147, "mean_absolute_difference_as_percent_of_the_mean_size": 12.7, "mean_absolute_difference_in_changes_between_members_as_percent_of_their_mean_size": 25.9}, "optB88-vdW against rev-vdW-DF2": {"on_each_member's_sign": {"agree": 4, "disagree": 0}, "on_each_pair's_order": {"agree": 6, "disagree": 0}, "mean_difference": 0.0225, "mean_absolute_difference_as_percent_of_the_mean_size": 4.1, "mean_absolute_difference_in_changes_between_members_as_percent_of_their_mean_size": 14.2}, "RPBE against rev-vdW-DF2": {"on_each_member's_sign": {"agree": 4, "disagree": 0}, "on_each_pair's_order": {"agree": 5, "disagree": 1}, "mean_difference": 0.217, "mean_absolute_difference_as_percent_of_the_mean_size": 30.5, "mean_absolute_difference_in_changes_between_members_as_percent_of_their_mean_size": 82.2}}}]}